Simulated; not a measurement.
{"formula": "Sr2ZnSbAs", "space_group": "Cmc2_1", "property": "Mössbauer parameters", "of": {"nucleus": "121Sb"}, "method": {"name": "r²SCAN+rVV10", "program": "dft", "known_error": "In our tests its isomer shifts missed 16 measured ones by 0.5 mm/s on average, and its quadrupole couplings missed 83 measured ones of various elements, three of them Sb's, by 10% in the median."}, "notes": ["The parameters are for atoms at rest. Velocities are for the γ ray of 37.13 keV. The coupling is eQVzz, for the ground level's tabulated quadrupole moment Q of −543 mb (Stone, IAEA, INDC(NDS)-0833, 2021).", "The isomer shift is against InSb, from the density at the nucleus by a straight line that is fitted to the measured shifts of 16 sites. In our tests that line put InSb itself at +0.47 mm/s, and not at zero. How well it ranks similar crystals hasn't been tested.", "Spin–orbit coupling is left out, which can move the gradients at and beside Sb. In our tests it moved some heavy elements' by next to nothing, and Bi's in Bi₂Se₃ by over half."], "caution": "The crystal's structure or ground state is in some doubt; see the notes after the results.", "structure": {"cell": {"a": 4.46, "b": 16.571, "c": 7.904}, "sites": [["Sr", "4a", 0, 0.0339, 0], ["Sr", "4a", 0, 0.2193, 0.3568], ["Zn", "4a", 0, 0.409, 0.1536], ["Sb", "4a", 0, 0.429, 0.7935], ["As", "4a", 0, 0.1625, 0.728]], "relaxed_in": "r²SCAN+rVV10", "starting_structure": "a calculated one from the Open Quantum Materials Database"}, "values": {"sites": {"Sb": {"isomer_shift_mm_per_s": 1.14, "quadrupole_coupling_mm_per_s": 9.99, "Vzz_1e21_V_per_m2": -22.8, "asymmetry": 0.68, "Vzz_axis": "along a"}}}, "ground_state": {"method": "r²SCAN+rVV10", "program": "dft", "energy_above_hull_meV_per_atom": 23, "magnetic_order": "none"}, "notes_on_the_results": {"notes": ["By Löwdin's projections, Sb's valence shell holds 1.50 s and 4.09 p electrons, of which the p orbital along the axis of Vzz holds 1.43 electrons, and the two across it 1.33 each on average. These counts move charge from anions to cations, so they compare only between sites with like neighbours, and to about 0.03 electron. In our tests an imbalance of under 0.2 electron followed the gradient poorly. In a few test crystals an s electron was worth about −19 mm/s of shift, and a p electron +1.", "The remaining notes are on the crystal's structure and ground state.", "In r²SCAN+rVV10, a gap as narrow as this crystal's is often half the real one, or less."]}, "run_times": {"this_property": ["r²SCAN+rVV10 single point with electric field gradients (10 atoms, 160 k-points): 32 s on 4 vCPUs (AMD EPYC).", "r²SCAN+rVV10 single point (10 atoms, 160 k-points): 50 s on 4 vCPUs (AMD EPYC).", "Together these used 5.5 vCPU-minutes."]}}